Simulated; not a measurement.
{"film": "TiSi2", "face": "C49-TiSi₂(021)", "precursor": "Ti(CH3)2Cp2", "co_reactants": ["SiH3CH3"], "abbreviations": {"CpH": "cyclopentadiene, C5H6", "Cp": "cyclopentadienyl, C5H5"}, "about": "A calculated cycle of thermal atomic layer deposition (ALD), in growth on one face of the film itself, so it says nothing of nucleation on another material. Its values are calculated, and use a measurement only where they say so. The precursor and the process may never have been tried, and volatility wasn't calculated. * marks an adsorbed species, (g) a gas and (s) a solid. Formulas show which atoms are joined, and no multiple bonds.", "caveat": "In rev-vdW-DF2's tests of this slab with Cl, CO and an adatom, a finer k-mesh than the energies' moved an energy of adsorption by up to 0.010 eV (0.7%), a wider cell (where the site was the same) by 0.01 eV (0.8%), and more held layers by 0.04 eV (3.3%), where the percentages are of those energies' mean size. By rev-vdW-DF2's static energies this ending would take up more Si even at the film's Si-poor limit, so a lone fragment here binds to a face that would probably be partly covered. The solid TiSi2 of a cycle's reactions is the usual form, against which this one's static energy is -0.015 eV an atom in rev-vdW-DF2. The film is taken to be this form of the crystal, though it may grow in another, or be amorphous.", "series": ["Thermal ALD on C49-TiSi₂(021) with SiH3CH3, in which the metal's precursor changes", "Thermal ALD on C49-TiSi₂(021) from Ti(CH3)2Cp2, in which the co-reactant changes", "Thermal ALD from Ti(CH3)2Cp2 and SiH3CH3, in which the film or its face changes"], "conditions": "Ti(CH3)2Cp2 at 10 Pa for 2 s, then SiH3CH3 at 100 Pa for 10 s, each followed by 5 s in vacuum.", "method": {"slab": "The slab was cut from the crystal at rev-vdW-DF2's lattice (a = 3.537, b = 13.585, c = 3.572 Å), and is 8.6 Å thick, with its lowest 56% of atoms held and Si outermost. In rev-vdW-DF2 it had the lowest surface energy, by only 0.1%, of 34 endings of 9 low-index faces that aren't polar, each in its smallest cell, at chemical potentials midway between those of the film's equilibria with its two neighbouring solids.", "dft": "Plane-wave PAW DFT in our DFT code. Each adsorbed fragment and each step was calculated alone on a slab about 11 to 14 Å wide. Learned potentials proposed poses and paths, and rev-vdW-DF2 gave the structures and the adsorbates' harmonic vibrations. r²SCAN+rVV10, optB88-vdW and RPBE are single points on those. optB88-vdW is close kin to rev-vdW-DF2, so their agreement shows little. RPBE has no dispersion, and can leave a molecule unbound on those structures, which acts as a false barrier to its landing, so its kinetics means little for bulky precursors.", "network": "The steps were listed by rule: the loss of each ligand, the scissions of small fragments, chosen transfers of H and of ligands, and the ways to volatile products. A step outside that list may be faster. A metal complex or silane that any of our cycles doses is taken only in the pose in which it lands, even where a step makes it on the face. Some have a form that is lower by 0.2 to about 2 eV, so such a step can be far too slow. A larger ligand breaks down only by the one or two routes that a rough search with the learned potential PET-MAD found easiest, and takes H in one order. That choice matters: for one Ru precursor, adding other cycles' carbon fragments cut the growth 7 to 600 times, and the precursor's own deposition thousands of times.", "rates": "Harmonic transition-state theory, on the adsorbates' own modes less a saddle's lowest, with those under 50 cm⁻¹ raised to that, and ideal gases with their full entropy. There's no tunnelling, and equivalent paths count once. Diffusion and a molecule's landing in its adsorbed state are assumed to have no barrier. An atom joins or leaves a solid, with no barrier, as a bare adatom. On a flat face a lone one usually lies well above the solid, so the last ligand may leave more easily at a real step or island. A metal atom can also do so with one of the face's O, as at a kink, and in a further run with one halogen. Either can give etching, which may or may not be real. Where DFT's layers of a compound film's own elements, or of Al or Zn, gather into islands, atoms also pass straight between those and the solids, which can speed etching as well as growth, though a step's values are a lone adatom's. Other atoms first have to leave theirs.", "simulation": "Our own mean-field rate equations, with 15 sites a nm² and nothing fitted to measurements, ran from the clean face for up to 100 cycles. Residues can go on building up for thousands, so even a growth that isn't marked as still changing may later fall, or stop. By-products never return, one with a metal, Si or B but no C or H leaves no faster than its vapour pressure in that functional allows (where it isn't also a reactant, and the calculated solids and 100 Pa of O2 can make it up; RPBE's is often many powers of ten above the others', and can give false etching), and the face keeps its structure. In a cycle, residues stay on top and block the face, and a solid that their chemical potentials favour is only noted. The precursor was also run by itself, on the steps that all its cycles on this face share, and once more with its metal's carbides, nitrides, oxides and phosphides free to grow and one atomic layer of the film within reach. Any carbon of its own can also become graphite, with no barrier, in a third such run, and in no other. In those three its own O, and its N except on a nitride, are crowded as its other fragments are. No other solid has a surface of its own, so the model can miss the growth of an oxide that ends a real window. The cycles ended sooner only where they repeated exactly, or were very slow to integrate. Any others are marked as still changing if their deposit varied by over 5% plus 0.005 atoms a nm² in the last 30, unless they swing. A swing's mean can depend on the time steps. The metal and each calculated compound of the film's two elements can grow, with no barrier to nucleation or to mixing, though a bare metal atom reaches a compound only through its pure solid, and one atomic layer of the earlier film can react in each cycle, or in the whole of a reactant's run by itself. Many windows rest on that depth. Si or B that nothing takes up stays adsorbed, so its dose limits itself by assumption. Bare foreign adatoms that are under 1e-20 a site name no solid, unless the face also holds islands of them, or bare carbon chains.", "crowding": "A fragment's binding weakens as in DFT's layers of it, or of one with the same two or more atoms other than H, and steeply beyond the densest, which a small cell can make too sharp for a large ligand. Any other, and NH3, is raised by the layer's spreading pressure times its van der Waals footprint, and if it's volatile by at most its binding. Any attraction in DFT's layers is left out, unless single atoms gather into islands. A gas with a calculated vapour pressure counts as volatile above 1e-4 Pa, a sharp switch that can itself start or stop the growth. Only this cycle's own layers lend their curves, so another cycle on this face may crowd the same fragment differently. A molecule that may lie on top of the layer takes almost no room, so one that evaporates slowly can pile up past a layer. A metal complex's saddle is raised as its reactants are, and any other by the mean of its two sides. There are no hydrogen bonds between unlike species, so NH3 and H2O are hindered too much. In 5678 of our rev-vdW-DF2 calculations of a fragment or a saddle in a layer of another, made after this rule was chosen, the mean rise was 0.52 eV, and 0.80 eV by this rule, whose mean error was 0.50 eV (77% of the rises' mean size). 40% of those layers were of O, CO, Cl or F, and 75% on pure metals. A full layer can jam, since a step's products need their whole size in it, which can give a false lack of growth. Growth can be very sensitive to those sizes: making one residue 7% smaller cut one cycle's a hundredfold, and giving fragments that differ only in H their own sizes, in place of one, moved some onsets by over 200 K, in several functionals alike. The model also assumes that H crowds only H, that bare metal atoms crowd only each other, that a co-reactant's own O, N, halogen, Si, B, Al or Zn species crowd only each other (but for O beside a halide or oxide precursor), and that all the rest crowd each other. In DFT's layers those groups do crowd each other. The assumption stands in for a real layer's defects and for reactions on top of it, so the groups' amounts can add up to more than a real face holds. One further run has a single group. Where a layer was calculated in two cells, and its lone fragment binds more strongly in the wider one than in the narrower, that gain is left out, as is any smaller repulsion."}, "checks_against_measurements": ["This model missed our pass mark against published processes (70% of each outcome right, and temperatures within 50 K, better than guessing their median and 75% in order). So did an earlier version, whose cases guided its changes. It ran at its own doses, on flat faces, and is fitted to no case, but wasn't built blind to any. Growth counted, self-limited or not, at any temperature that the paper tried, unless one foreign solid stayed favoured. The figures are rev-vdW-DF2's. Its new cases are too few for a pass. Of 6 processes that grew the metal, it grew it in 3, but all of those are just old cases with one more dose. In 6 that grew an oxide or a nitride, it grew no metal, but nothing else either. For 7 precursors, its temperatures of decomposition were a mean 219 K from the published ones (42% of the absolute temperature; +162 K with its sign), or 120 K (23%; +40 K) if their carbon can become graphite, against 85 K for guessing their median. Many of the published ones are only upper bounds, and one is disputed. On the old cases, which are no test of the changes, it grew the metal in 19 of the 24 that did (RPBE in 4, and rev-vdW-DF2 in 2 if every adsorbate crowds every other), and wrongly in 3 of the 11 that didn't. It was off by 78 K (16%; +58 K) in 18 lowest reported temperatures of growth, against 47 K for guessing, and by 267 K (50%; +255 K) in 8 of decomposition, or 126 K (24%; +37 K) with graphite, against 86 K. Temperatures outside 50 to 650 °C count as those ends, and without graphite 9 of the 15 precursors didn't decompose below 650 °C. Most of the processes that grew the metal burn the ligands of Ru, Rh or Ir, and none confirms the model's growth from a chloride, or of a silicide or an aluminide.", "The model also missed our pass mark on published processes for Co, Cu, Ni, Pt, W and four nitrides, with no silicide or aluminide among them. They were listed beforehand, but the model was then changed after runs on closely related cycles, and a few weren't calculated. In rev-vdW-DF2 it grew the metal in 13 of 15 that did (7 if every adsorbate crowds every other, and 4 in RPBE), though two of those were only a Cu precursor's own decomposition. The count stayed at 13 until more of nitrogen's steps were added, which made it 14, but that came after these results had been seen, so the gain is no test. It grew the metal in just 2 of 12 more that had been set aside as poorer tests. It grew a conducting nitride in 2 of 10 that did, and only from 450 °C. Of 28 that gave an oxide, another nitride or nothing, it wrongly grew the conductor in 11 (4 with that crowding), and nothing in 14. With O₂ or O₃ as the only co-reactant, all 12 processes of Co, Cu, Ni and W really gave oxides, but it gave the metal in 7. It was off by a mean 122 K (23% of the absolute temperature; +89 K with its sign) in 11 lowest reported temperatures of growth, most of all on the nitrides, against 79 K for guessing their median. In 11 temperatures of decomposition, many only bounds and none on Cu or Ni, it was off by 264 K (51%; +264 K), or 135 K (26%; +84 K) with graphite, against 66 K. Those figures count as 650 °C the 2 that didn't grow below that, and the 7 that didn't decompose (1 with graphite).", "Against the tabulated enthalpies of 26 whole reactions of 12 precursors (halides, carbonyls and RuO₄), for each molecule of precursor, the mean absolute error was 1.57 eV (47% of the mean size) in rev-vdW-DF2, 1.59 (47%) in r²SCAN+rVV10, 1.94 (57%) in optB88-vdW and 1.76 (52%) in RPBE. Every one was too far uphill in every method, so the methods' spread doesn't show this error. VASP repeated three of them in all but RPBE, and was a further 0.05 to 0.36 eV uphill (2% to 13% of the error). In rev-vdW-DF2, 93 differences between them of over 0.3 eV (5.1 on average) were 15% off, and 95% had the right sign. So rev-vdW-DF2 missed our pass mark (0.5 eV and 15%). For 3 that burn two precursors' ligands, the mean absolute error was 5.53 eV (8.9% of the mean size) in rev-vdW-DF2, 4.46 (7.1%) in r²SCAN+rVV10, 5.67 (9.1%) in optB88-vdW and 4.88 (7.8%) in RPBE. So rev-vdW-DF2 missed our pass mark (the same).", "Against 15 barriers of small molecules on Ru, Rh, Ir and NiAl, derived from measurements (three are those of functionals that match molecular beams, one of them RPBE), the mean absolute error was 0.41 eV (46% of the mean size) in rev-vdW-DF2, 0.50 (55%) in r²SCAN+rVV10, 0.35 (39%) in optB88-vdW and 0.16 (18%) in RPBE. On average rev-vdW-DF2 put the 7 from the gas 0.56 eV (77%) too low, the 5 splittings on the surface 0.29 eV (31%) too low and the 3 recombinations 0.28 eV (22%) too high. In rev-vdW-DF2, 29 differences between them of over 0.2 eV (0.87 on average) were 58% off, and 86% had the right sign. So rev-vdW-DF2 missed our pass mark (0.2 eV and 25%, with differences under 50% off and 85% right in sign). RPBE met it. Trends between faces are barely tested. No measured case had a halogen, a precursor or a large ligand, or was on Mo or a silicide.", "Against 9 binding energies of H, O and small molecules on Ru, Rh and Ir, derived from measurements, the mean absolute error was 0.33 eV (29% of the mean size) in rev-vdW-DF2, 0.49 (43%) in r²SCAN+rVV10, 0.33 (29%) in optB88-vdW and 0.29 (25%) in RPBE. In rev-vdW-DF2, all of them were too strong. RPBE's error is mostly that of NH₃ and two alkanes, which it binds too weakly or not at all. In rev-vdW-DF2, 7 differences between them of over 0.2 eV (0.61 on average) were 25% off, and 100% had the right sign. So rev-vdW-DF2 missed our pass mark (0.2 eV and 25%, with differences under 50% off and 85% right in sign). Trends between faces are barely tested. No measured case had a halogen, a precursor or a large ligand, or was on Mo or a compound."], "this_network": {"fragments": 80, "steps": {"with a saddle": 108, "with no saddle on their lowest proposed path": 2, "with an estimated top": 3}, "layers": 12}, "how_steps_are_given": "Each functional's list is the reaction energy and the barrier (electronic, in eV), and log10 of the rate constant per second at 200, 300 and 400 °C. All are for the bare face, and count from reactants that lie apart, so crowding changes them. A rate is the constant times each reactant's coverage, and a landing's is for one site at its dose's pressure. The bonds and the prefactor are rev-vdW-DF2's, and the prefactor goes with the electronic barrier at 300 °C. The lists of fastest steps rank only scissions, chosen transfers and desorption, and not additions or most other reverse steps, which may be faster.", "cycle": {"simulation": "rev-vdW-DF2's at 400 °C", "outcome": "no growth of TiSi2, with solid SiC favoured", "route": "A closed route for one unit of film, which doesn't run at any useful rate. It's pieced together from the commonest steps in any of that simulation's cycles, with a preference for taking up a co-reactant and for ordinary by-products.", "net": {"reaction": "Ti(CH3)2Cp2(g) + 2 SiH3CH3(g) → TiSi2(s) + 14/3 CH3CCH(g) + 14/3 H2(g)", "electronic energy, and free energy at 200, 300 and 400 °C with each gas at 1 bar, in eV": {"rev-vdW-DF2": [8.54, 3.48, 2.56, 1.65], "r²SCAN+rVV10": [9.48, 4.42, 3.51, 2.59], "optB88-vdW": [8.8, 3.74, 2.83, 1.91], "RPBE": [7.64, 2.58, 1.67, 0.75]}, "agreement": "The functionals agree on the sign at 300 °C, where they differ by up to 1.84 eV, or 70% of its mean size.", "by_other_methods": {"about": "Enthalpy at 298 K, partly from measurement. The gases and the solid's free atoms are in each method, in Gaussians, with rev-vdW-DF2's vibrations. The atoms condense by their elements' measured enthalpies of sublimation (CRC Handbook, 2000), and a compound forms from its elements in rev-vdW-DF2. It has no spin–orbit coupling, whose lowering of a heavy atom would put deposition further downhill. No rate or simulation uses it. Against the tabulated enthalpies of 12 reductions of gaseous halides and oxides by H₂, the mean absolute error was 0.46 eV (20% of the mean size) in ωB97M-V, 0.55 (23%) in ωB97M(2) and 0.35 (15%) in CCSD(T). So ωB97M-V missed our pass mark (0.5 eV and 15%). On the 26 reactions by which the slabs' methods were checked, the mean absolute error was 0.72 eV (21% of the mean size) in ωB97M-V, 0.85 (25%) in ωB97M(2) and 0.32 (9.4%) in CCSD(T). On the 3 that burn ligands, the mean absolute error was 1.68 eV (2.7% of the mean size) in ωB97M-V, 1.68 (2.7%) in ωB97M(2) and 0.32 (2.1%) in CCSD(T) (on the 1 that gave a value). No scored case had Rh or Ir.", "enthalpy_at_25_°C_eV": {"CCSD(T)": 7.53, "ωB97M-V": 7.43, "ωB97M(2)": 7.7}}}, "doses": [{"dose": "Ti(CH3)2Cp2", "sum": "Ti(CH3)2Cp2(g) → Ti(cyclo[CCHCHCHCH])* + CCHCHC* + CHCC* + 9/2 H2(g)", "steps": [{"step": "Ti(CH3)2Cp2(g) → Ti(CH3)2Cp2*", "rev-vdW-DF2": [-1.26, 0.0, 3.7, 3.7, 3.7], "r²SCAN+rVV10": [-1.41, 0.0, 3.7, 3.7, 3.7], "optB88-vdW": [-1.31, 0.0, 3.7, 3.7, 3.7], "RPBE": [0.0, 0.0, -2.2, -2.0, -1.8]}, {"step": "Ti(CH3)2Cp2* → Ti(CH3)Cp2* + CH3*", "note": "Its top isn't a converged saddle, but is held where a learned potential's was.", "rev-vdW-DF2": [-0.61, 0.3, 8.4, 9.0, 9.4], "r²SCAN+rVV10": [-0.84, 0.33, 8.1, 8.7, 9.2], "optB88-vdW": [-0.54, 0.3, 8.4, 9.0, 9.4], "RPBE": [-0.62, 0.7, 4.2, 5.5, 6.5], "log10_prefactor": 11.7}, {"step": "Ti(CH3)Cp2* → TiCp2* + CH3*", "note": "Its lowest proposed path had no saddle. Any further barrier is the height of a pose on that path over the lowest one.", "rev-vdW-DF2": [-1.31, 0.0, 13.0, 13.1, 13.1], "r²SCAN+rVV10": [-1.25, 0.0, 13.0, 13.1, 13.1], "optB88-vdW": [-1.26, 0.0, 13.0, 13.1, 13.1], "RPBE": [-0.68, 0.04, 11.6, 11.7, 11.8], "log10_prefactor": 13.1}, {"step": "TiCp2* → Ti(cyclo[CCHCHCHCH])(Cp)* + H*", "rev-vdW-DF2": [-1.11, 0.25, 11.6, 11.9, 12.0], "r²SCAN+rVV10": [-1.15, 0.25, 11.6, 11.8, 12.0], "optB88-vdW": [-1.01, 0.3, 11.1, 11.4, 11.7], "RPBE": [-0.92, 0.35, 10.6, 11.0, 11.3], "bonds_at_the_saddle": "C–H 1.48 Å", "log10_prefactor": 14.1}, {"step": "Ti(cyclo[CCHCHCHCH])(Cp)* → Ti(Cp)* + cyclo[CCHCHCHCH]*", "rev-vdW-DF2": [0.23, 1.17, 1.3, 3.3, 4.8], "r²SCAN+rVV10": [0.23, 1.14, 1.6, 3.6, 5.0], "optB88-vdW": [0.37, 1.07, 2.2, 4.2, 5.5], "RPBE": [0.43, 1.12, 1.7, 3.7, 5.2], "bonds_at_the_saddle": "Ti–C 2.66 Å", "log10_prefactor": 13.6}, {"step": "Ti(Cp)* → Ti(cyclo[CCHCHCHCH])* + H*", "rev-vdW-DF2": [0.31, 2.03, -7.3, -3.8, -1.4], "r²SCAN+rVV10": [0.26, 2.1, -8.0, -4.4, -1.9], "optB88-vdW": [0.38, 2.15, -8.5, -4.8, -2.2], "RPBE": [0.7, 2.28, -10.0, -6.1, -3.3], "bonds_at_the_saddle": "C–H 1.65 Å", "log10_prefactor": 14.0}, {"step": "cyclo[CCHCHCHCH]* → cyclo[CCCHCHCH]* + H*", "rev-vdW-DF2": [-0.4, 0.26, 11.3, 11.6, 11.8], "r²SCAN+rVV10": [-0.45, 0.28, 11.0, 11.4, 11.7], "optB88-vdW": [-0.4, 0.26, 11.3, 11.6, 11.9], "RPBE": [-0.39, 0.07, 13.0, 13.1, 13.1], "bonds_at_the_saddle": "C–H 1.54 Å", "log10_prefactor": 13.9}, {"step": "cyclo[CCCHCHCH]* → CCHCHCHC*", "rev-vdW-DF2": [0.38, 1.5, -1.7, 1.1, 3.0], "r²SCAN+rVV10": [0.32, 1.6, -2.7, 0.2, 2.3], "optB88-vdW": [0.31, 1.4, -0.6, 2.0, 3.8], "RPBE": [0.23, 1.25, 1.0, 3.3, 4.9], "bonds_at_the_saddle": "C–C 1.97 Å", "log10_prefactor": 14.3}, {"step": "CCHCHCHC* → CHCHCHC* + C*", "rev-vdW-DF2": [-0.29, 1.02, 2.1, 4.0, 5.4], "r²SCAN+rVV10": [-0.24, 1.11, 1.2, 3.2, 4.7], "optB88-vdW": [-0.28, 0.94, 3.0, 4.7, 6.0], "RPBE": [0.06, 1.01, 2.2, 4.1, 5.4], "bonds_at_the_saddle": "C–C 2.16 Å", "log10_prefactor": 13.0}, {"step": "CHCHCHC* → CCHCHC* + H*", "rev-vdW-DF2": [0.05, 0.71, 7.0, 8.0, 8.8], "r²SCAN+rVV10": [-0.16, 0.75, 6.5, 7.7, 8.5], "optB88-vdW": [0.01, 0.76, 6.4, 7.5, 8.4], "RPBE": [-0.06, 0.76, 6.4, 7.6, 8.4], "bonds_at_the_saddle": "C–H 1.63 Å", "log10_prefactor": 14.3}, {"step": "CH3* → CH2* + H*", "times": "2", "rev-vdW-DF2": [0.42, 0.92, 4.4, 5.9, 6.9], "r²SCAN+rVV10": [0.42, 1.0, 3.5, 5.1, 6.3], "optB88-vdW": [0.41, 0.94, 4.1, 5.7, 6.7], "RPBE": [0.51, 1.01, 3.4, 5.1, 6.2], "bonds_at_the_saddle": "C–H 1.79 Å", "log10_prefactor": 13.9}, {"step": "CH2* → CH* + H*", "times": "2", "rev-vdW-DF2": [-0.33, 0.75, 6.2, 7.3, 8.2], "r²SCAN+rVV10": [-0.45, 0.84, 5.2, 6.6, 7.5], "optB88-vdW": [-0.29, 0.82, 5.4, 6.8, 7.7], "RPBE": [-0.23, 0.87, 4.9, 6.3, 7.3], "bonds_at_the_saddle": "C–H 1.64 Å", "log10_prefactor": 14.0}, {"step": "CH* + C* → CHC*", "rev-vdW-DF2": [0.67, 1.46, -2.6, 0.1, 2.0], "r²SCAN+rVV10": [0.9, 1.62, -4.4, -1.4, 0.7], "optB88-vdW": [0.71, 1.52, -3.3, -0.5, 1.5], "RPBE": [0.62, 1.4, -2.0, 0.6, 2.4], "bonds_at_the_saddle": "C–C 1.98 Å", "log10_prefactor": 12.9}, {"step": "CHC* → C2* + H*", "rev-vdW-DF2": [0.37, 1.25, 1.1, 3.2, 4.7], "r²SCAN+rVV10": [0.26, 1.29, 0.8, 2.9, 4.5], "optB88-vdW": [0.4, 1.29, 0.8, 2.9, 4.5], "RPBE": [0.35, 1.34, 0.1, 2.4, 4.0], "bonds_at_the_saddle": "C–H 1.50 Å", "log10_prefactor": 14.2}, {"step": "C2* + CH* → CHCC*", "rev-vdW-DF2": [-0.15, 1.34, -1.1, 1.4, 3.2], "r²SCAN+rVV10": [-0.05, 1.63, -4.2, -1.2, 1.0], "optB88-vdW": [-0.21, 1.31, -0.7, 1.7, 3.4], "RPBE": [-0.09, 1.5, -2.8, 0.0, 1.9], "bonds_at_the_saddle": "C–C 2.12 Å", "log10_prefactor": 13.2}, {"step": "2 H* → H2*", "times": "9/2", "note": "Its top is the highest of several saddles.", "rev-vdW-DF2": [0.77, 0.95, 3.6, 5.5, 6.8], "r²SCAN+rVV10": [0.99, 1.16, 1.5, 3.7, 5.3], "optB88-vdW": [0.72, 0.92, 4.0, 5.9, 7.1], "RPBE": [0.57, 0.84, 4.9, 6.5, 7.7], "bonds_at_the_saddle": "H–H 0.77 Å", "log10_prefactor": 13.9}, {"step": "H2* → H2(g)", "times": "9/2", "rev-vdW-DF2": [0.05, 0.05, 11.1, 11.0, 11.0], "r²SCAN+rVV10": [0.04, 0.04, 11.2, 11.1, 11.0], "optB88-vdW": [0.06, 0.06, 11.0, 10.9, 10.9], "RPBE": [-0.01, 0.0, 11.7, 11.5, 11.4], "log10_prefactor": 11.5}]}, {"dose": "SiH3CH3", "sum": "Ti(cyclo[CCHCHCHCH])* + 2 SiH3CH3(g) + CCHCHC* + CHCC* → TiSi2(s) + 14/3 CH3CCH(g) + 1/6 H2(g)", "steps": [{"step": "Ti(cyclo[CCHCHCHCH])* → Ti* + cyclo[CCHCHCHCH]*", "rev-vdW-DF2": [1.42, 2.31, -10.9, -6.7, -3.7], "r²SCAN+rVV10": [1.44, 2.4, -11.9, -7.4, -4.3], "optB88-vdW": [1.49, 2.24, -10.2, -6.1, -3.2], "RPBE": [1.65, 2.0, -7.6, -4.0, -1.4], "bonds_at_the_saddle": "Ti–C 3.13 Å", "log10_prefactor": 13.6}, {"step": "cyclo[CCHCHCHCH]* → cyclo[CCCHCHCH]* + H*", "values": "as above"}, {"step": "cyclo[CCCHCHCH]* → CCHCHCHC*", "values": "as above"}, {"step": "CCHCHCHC* → CHCHCHC* + C*", "values": "as above"}, {"step": "CHCHCHC* → CCHCHC* + H*", "values": "as above"}, {"step": "CCHCHC* → CHCHC* + C*", "times": "2", "rev-vdW-DF2": [-0.46, 1.37, -1.1, 1.4, 3.2], "r²SCAN+rVV10": [-0.46, 1.48, -2.2, 0.5, 2.4], "optB88-vdW": [-0.51, 1.33, -0.6, 1.8, 3.5], "RPBE": [-0.29, 1.39, -1.3, 1.2, 3.0], "bonds_at_the_saddle": "C–C 2.14 Å", "log10_prefactor": 13.5}, {"step": "SiH3CH3(g) → SiH3CH3*", "times": "2", "rev-vdW-DF2": [-0.33, 0.0, 5.1, 5.0, 4.9], "r²SCAN+rVV10": [-0.33, 0.0, 5.1, 5.0, 4.9], "optB88-vdW": [-0.35, 0.0, 5.1, 5.0, 5.0], "RPBE": [0.3, 0.3, -1.1, -0.4, 0.2]}, {"step": "SiH3CH3* → SiH2CH3* + H*", "times": "2", "note": "Its top is the highest of several saddles.", "rev-vdW-DF2": [-1.14, 0.06, 11.8, 11.8, 11.8], "r²SCAN+rVV10": [-1.33, 0.0, 12.8, 12.6, 12.5], "optB88-vdW": [-1.06, 0.17, 10.6, 10.8, 10.9], "RPBE": [-1.01, 0.19, 10.4, 10.6, 10.8], "bonds_at_the_saddle": "Si–H 1.90 Å", "log10_prefactor": 12.3}, {"step": "SiH2CH3* → SiHCH3* + H*", "times": "2", "rev-vdW-DF2": [-0.07, 0.38, 9.5, 10.1, 10.5], "r²SCAN+rVV10": [-0.2, 0.41, 9.1, 9.8, 10.2], "optB88-vdW": [0.02, 0.47, 8.5, 9.2, 9.8], "RPBE": [-0.02, 0.46, 8.7, 9.4, 9.9], "bonds_at_the_saddle": "Si–H 1.83 Å", "log10_prefactor": 13.4}, {"step": "CHCHC* → CHCC* + H*", "times": "2", "rev-vdW-DF2": [0.44, 1.53, -1.4, 1.2, 3.0], "r²SCAN+rVV10": [0.39, 1.6, -2.2, 0.5, 2.4], "optB88-vdW": [0.44, 1.59, -2.0, 0.7, 2.6], "RPBE": [0.52, 1.63, -2.5, 0.3, 2.2], "bonds_at_the_saddle": "C–H 1.34 Å", "log10_prefactor": 14.6}, {"step": "SiHCH3* → SiCH3* + H*", "times": "2", "rev-vdW-DF2": [-0.45, 0.24, 11.6, 12.0, 12.3], "r²SCAN+rVV10": [-0.46, 0.37, 10.2, 10.9, 11.3], "optB88-vdW": [-0.38, 0.32, 10.7, 11.3, 11.6], "RPBE": [-0.47, 0.24, 11.7, 12.0, 12.3], "bonds_at_the_saddle": "Si–H 2.17 Å", "log10_prefactor": 14.1}, {"step": "SiCH3* → CH3* + Si*", "times": "2", "rev-vdW-DF2": [0.03, 1.55, -3.1, -0.3, 1.7], "r²SCAN+rVV10": [-0.02, 1.71, -4.7, -1.6, 0.6], "optB88-vdW": [-0.01, 1.57, -3.4, -0.5, 1.6], "RPBE": [0.24, 1.6, -3.6, -0.7, 1.4], "bonds_at_the_saddle": "C–Si 2.29 Å", "log10_prefactor": 13.4}, {"step": "CH3* → CH2* + H*", "times": "2", "values": "as above"}, {"step": "CH2* → CH* + H*", "times": "2", "values": "as above"}, {"step": "CH* + C* → CHC*", "times": "1/3", "values": "as above"}, {"step": "CHC* → C2* + H*", "times": "1/3", "values": "as above"}, {"step": "2 C* → C2*", "times": "4/3", "rev-vdW-DF2": [0.84, 1.72, -5.1, -1.9, 0.3], "r²SCAN+rVV10": [0.97, 1.95, -7.5, -3.9, -1.4], "optB88-vdW": [0.97, 1.79, -5.8, -2.5, -0.2], "RPBE": [0.67, 1.69, -4.8, -1.6, 0.5], "bonds_at_the_saddle": "C–C 1.94 Å", "log10_prefactor": 13.2}, {"step": "C2* + CH* → CHCC*", "times": "5/3", "values": "as above"}, {"step": "CHCC* + H* → CH2CC*", "times": "14/3", "rev-vdW-DF2": [0.19, 1.11, 1.7, 3.7, 5.1], "r²SCAN+rVV10": [0.24, 1.19, 0.9, 3.0, 4.5], "optB88-vdW": [0.18, 1.13, 1.5, 3.5, 4.9], "RPBE": [0.06, 1.05, 2.3, 4.2, 5.5], "bonds_at_the_saddle": "C–H 1.59 Å", "log10_prefactor": 13.5}, {"step": "CH2CC* + H* → CH3CC*", "times": "14/3", "rev-vdW-DF2": [-0.23, 0.86, 3.5, 5.1, 6.1], "r²SCAN+rVV10": [-0.08, 1.06, 1.4, 3.3, 4.6], "optB88-vdW": [-0.23, 0.93, 2.8, 4.5, 5.7], "RPBE": [-0.37, 0.95, 2.6, 4.3, 5.5], "bonds_at_the_saddle": "C–H 1.61 Å", "log10_prefactor": 12.6}, {"step": "CH3CC* + H* → CH3CCH*", "times": "14/3", "rev-vdW-DF2": [-0.02, 0.44, 8.3, 9.1, 9.7], "r²SCAN+rVV10": [-0.08, 0.49, 7.8, 8.7, 9.3], "optB88-vdW": [-0.04, 0.48, 7.9, 8.8, 9.4], "RPBE": [-0.19, 0.45, 8.2, 9.0, 9.6], "bonds_at_the_saddle": "C–H 1.54 Å", "log10_prefactor": 13.0}, {"step": "CH3CCH* → CH3CCH(g)", "times": "14/3", "rev-vdW-DF2": [2.24, 2.24, -5.2, -1.2, 1.6], "r²SCAN+rVV10": [2.43, 2.43, -7.2, -2.9, 0.2], "optB88-vdW": [2.18, 2.18, -4.5, -0.6, 2.1], "RPBE": [1.4, 1.4, 3.7, 6.1, 7.8], "log10_prefactor": 18.5}, {"step": "2 H* → H2*", "times": "1/6", "values": "as above"}, {"step": "H2* → H2(g)", "times": "1/6", "values": "as above"}, {"step": "Ti* → Ti(s)", "reaction_energy_eV": {"rev-vdW-DF2": 0.47, "r²SCAN+rVV10": 0.6, "optB88-vdW": 0.43, "RPBE": 0.49}}, {"step": "1/2 Ti(s) + Si* → 1/2 TiSi2(s)", "times": "2", "reaction_energy_eV": {"rev-vdW-DF2": -0.81, "r²SCAN+rVV10": -0.82, "optB88-vdW": -0.71, "RPBE": -0.78}}]}]}, "competing_reactions": {"fastest_steps_of_each_reactant_and_ligand": {"Ti(CH3)2Cp2*": [{"step": "Ti(CH3)2Cp2* → Ti(CH3)Cp2* + CH3*", "values": "as above"}, {"step": "Ti(CH3)2Cp2* → Ti(CH3)2Cp2(g)", "rev-vdW-DF2": [1.26, 1.26, 5.5, 7.7, 9.2], "r²SCAN+rVV10": [1.41, 1.41, 3.9, 6.3, 8.0], "optB88-vdW": [1.31, 1.31, 5.0, 7.3, 8.8], "RPBE": [0.0, 0.0, 13.0, 13.1, 13.1], "log10_prefactor": 18.8}, {"step": "Ti(CH3)2Cp2* → Ti(CH2)(CH3)Cp2* + H*", "rev-vdW-DF2": [-0.45, 1.24, 1.4, 3.4, 4.8], "r²SCAN+rVV10": [-0.49, 1.32, 0.5, 2.6, 4.2], "optB88-vdW": [-0.46, 1.29, 0.8, 2.9, 4.4], "RPBE": [-0.16, 1.49, -1.3, 1.1, 2.9], "bonds_at_the_saddle": "C–H 1.62 Å", "log10_prefactor": 14.3}], "SiH3CH3*": [{"step": "SiH3CH3* → SiH3CH3(g)", "rev-vdW-DF2": [0.33, 0.33, 12.5, 12.9, 13.1], "r²SCAN+rVV10": [0.33, 0.33, 12.5, 13.0, 13.1], "optB88-vdW": [0.35, 0.35, 12.3, 12.8, 13.1], "RPBE": [-0.3, 0.0, 13.0, 13.1, 13.1], "log10_prefactor": 15.8}, {"step": "SiH3CH3* → SiH2CH3* + H*", "values": "as above"}, {"step": "SiH3CH3* → SiH3* + CH3*", "rev-vdW-DF2": [-1.11, -3.2, -0.6, 1.2], "r²SCAN+rVV10": [-1.31, 1.51, -3.8, -1.1, 0.8], "optB88-vdW": [-1.02, 1.56, -4.3, -1.5, 0.5], "RPBE": [-0.85, 1.64, -5.2, -2.2, -0.2], "bonds_at_the_saddle": "C–Si 2.29 Å", "log10_prefactor": 12.2}], "CH3*": [{"step": "CH3* → CH2* + H*", "values": "as above"}, {"step": "CH3* → CH3(g)", "rev-vdW-DF2": [2.7, 2.7, -11.0, -6.2, -2.9], "r²SCAN+rVV10": [2.68, 2.68, -10.7, -6.0, -2.7], "optB88-vdW": [2.64, 2.64, -10.3, -5.7, -2.4], "RPBE": [2.16, 2.16, -5.2, -1.4, 1.2], "log10_prefactor": 17.6}], "(Cp)*": [{"step": "(Cp)* → cyclo[CCHCHCHCH]* + H*", "rev-vdW-DF2": [-0.24, 0.86, 5.6, 7.0, 7.9], "r²SCAN+rVV10": [-0.32, 0.94, 4.7, 6.2, 7.3], "optB88-vdW": [-0.09, 0.89, 5.3, 6.7, 7.7], "RPBE": [0.19, 0.8, 6.3, 7.5, 8.4], "bonds_at_the_saddle": "C–H 1.65 Å", "log10_prefactor": 14.5}, {"step": "(Cp)* → CHCHCHCHCH*", "rev-vdW-DF2": [-0.21, 0.87, 4.2, 5.6, 6.6], "r²SCAN+rVV10": [-0.2, 0.88, 4.1, 5.5, 6.5], "optB88-vdW": [-0.12, 0.97, 3.1, 4.7, 5.9], "RPBE": [0.16, 1.16, 1.1, 3.1, 4.4], "bonds_at_the_saddle": "C–C 2.21 Å", "log10_prefactor": 13.3}]}, "the_precursor_alone": {"about": "One dose and purge of the precursor on the clean face at 400 °C, in rev-vdW-DF2's simulation.", "gases_given_off_less_taken_up_per_nm2": {"H2(g)": 3.4, "Ti(CH3)2Cp2(g)": -0.66}, "left_on_each_nm2": {"Si*": 3.8, "C*": 2.3, "CHCC*": 0.72, "Ti(Cp)*": 0.49, "Ti(cyclo[CCHCHCHCH])*": 0.18, "C2*": 0.088}, "one_of_its_routes": "Ti(CH3)2Cp2(g) → Ti(Cp)* + CHCC* + 5 H2(g) + 4 C*", "steps": [{"step": "Ti(CH3)2Cp2(g) → Ti(CH3)2Cp2*", "values": "as above"}, {"step": "Ti(CH3)2Cp2* → Ti(CH3)Cp2* + CH3*", "values": "as above"}, {"step": "Ti(CH3)Cp2* → TiCp2* + CH3*", "values": "as above"}, {"step": "TiCp2* → Ti(cyclo[CCHCHCHCH])(Cp)* + H*", "values": "as above"}, {"step": "Ti(cyclo[CCHCHCHCH])(Cp)* → Ti(Cp)* + cyclo[CCHCHCHCH]*", "values": "as above"}, {"step": "cyclo[CCHCHCHCH]* → cyclo[CCCHCHCH]* + H*", "values": "as above"}, {"step": "cyclo[CCCHCHCH]* → CCHCHCHC*", "values": "as above"}, {"step": "CCHCHCHC* → CHCHCHC* + C*", "values": "as above"}, {"step": "CHCHCHC* → CCHCHC* + H*", "values": "as above"}, {"step": "CCHCHC* → CHCHC* + C*", "values": "as above"}, {"step": "CHCHC* → CHCC* + H*", "values": "as above"}, {"step": "CH3* → CH2* + H*", "times": "2", "values": "as above"}, {"step": "CH2* → CH* + H*", "times": "2", "values": "as above"}, {"step": "CH* → C* + H*", "times": "2", "rev-vdW-DF2": [0.19, 1.5, -1.5, 1.1, 2.9], "r²SCAN+rVV10": [0.19, 1.67, -3.3, -0.5, 1.6], "optB88-vdW": [0.15, 1.51, -1.6, 1.0, 2.8], "RPBE": [0.3, 1.57, -2.3, 0.4, 2.3], "bonds_at_the_saddle": "C–H 1.61 Å", "log10_prefactor": 14.2}, {"step": "2 H* → H2*", "times": "5", "values": "as above"}, {"step": "H2* → H2(g)", "times": "5", "values": "as above"}]}, "by_thermodynamics": {"about": "Each reactant's most favourable overall reaction by itself or with the film, whatever its rate, among the calculated solids and this network's gases, by rev-vdW-DF2's free energy at 300 °C.", "Ti(CH3)2Cp2": {"reaction": "11/3 TiSi2(s) + Ti(CH3)2Cp2(g) → 22/3 SiC(s) + 14/3 TiC(s) + 8 H2(g)", "electronic energy, and free energy at 200, 300 and 400 °C with each gas at 1 bar, in eV": {"rev-vdW-DF2": [-6.19, -11.1, -11.76, -12.43], "r²SCAN+rVV10": [-6.89, -11.8, -12.46, -13.13], "optB88-vdW": [-7.34, -12.25, -12.91, -13.58], "RPBE": [-2.27, -7.18, -7.84, -8.51]}, "agreement": "The functionals agree on the sign at 300 °C, where they differ by up to 5.07 eV, or 45% of its mean size."}, "SiH3CH3": {"reaction": "SiH3CH3(g) → SiC(s) + 3 H2(g)", "electronic energy, and free energy at 200, 300 and 400 °C with each gas at 1 bar, in eV": {"rev-vdW-DF2": [-0.01, -1.2, -1.38, -1.57], "r²SCAN+rVV10": [0.08, -1.11, -1.29, -1.48], "optB88-vdW": [0.03, -1.17, -1.35, -1.53], "RPBE": [0.6, -0.59, -0.77, -0.96]}, "agreement": "The functionals agree on the sign at 300 °C, where they differ by up to 0.61 eV, or 51% of its mean size."}}, "decomposition_in_the_gas": {"method": "Single points in Gaussian bases in our DFT code, on PBE0-D3(BJ) structures, for the single steps that a search with the learned potential OrbMol-v2 found likeliest. Saddles have transition-state theory's rates, and bonds that break without one a ceiling, from rejoining at every collision. The rates are for 10 Pa of the vapour in 100 Pa of N2, and are forward ones alone, so less is lost where the products rejoin. Surfaces, chains and routes of several steps aren't counted, and can be far faster. Against 5 measured rates of silanes' and aluminium alkyls' eliminations at high pressure, the rates were off by a mean factor of 18.1 in ωB97M-V, 19.8 in PBE0-D3(BJ) and 86.0 in r²SCAN-D4. As free-energy barriers, in ωB97M-V, 8 differences between them of over 0.2 eV (0.68 on average) were 29% off, and 100% had the right sign. So ωB97M-V missed our pass mark (tenfold, with differences under 50% off and 85% right in sign). No transition metal's rate was checked, nor the slowing at low pressure. These rates aren't in the simulation.", "Ti(CH3)2Cp2": {"fastest_at_400_°C": "Ti(CH3)2Cp2 → Ti(CH3)Cp2 + CH3", "log10 of a ceiling on the calculated channels' forward rate per second at 200, 300 and 400 °C": {"ωB97M-V": [1.0, 4.1, 6.0], "PBE0-D3(BJ)": [1.0, 4.1, 6.0], "r²SCAN-D4": [0.5, 3.6, 5.8], "ωB97M(2)": [-0.6, 2.1, 4.5], "CCSD(T)": [-0.4, 2.2, 4.4]}}, "SiH3CH3": {"fastest_at_400_°C": "SiH3CH3 → SiHCH3 + H2", "doubts": ["This molecule is one of the check's. At 915 °C and high pressure, ωB97M-V's rate for single molecules is 1.8 times too slow."], "log10 of the calculated channels' forward rate per second at 200, 300 and 400 °C": {"ωB97M-V": [-14.1, -9.2, -5.7], "PBE0-D3(BJ)": [-12.9, -8.2, -4.9], "r²SCAN-D4": [-12.6, -7.9, -4.7], "ωB97M(2)": [-15.1, -10.0, -6.4], "CCSD(T)": [-14.6, -9.5, -6.0]}}}}, "simulated_growth": {"about": "Simulated every 25 °C. Growth is the metal's atoms a nm² in the last cycle, and counts from 0.15. It's unlimited, as in chemical vapour deposition, if it's over 30 or if a dose of the precursor by itself still deposits over a quarter as much after 200 to 1,900 s of it, on the shared steps, which lack any traps or routes that this cycle's add. That deposit may then still be changing, by tenfold or more. What one reactant deposits otherwise is named at about that share, and etching is a net loss of the metal. Such rates assume an endless supply of gas. Self-limited growth needn't be saturated, since the cycle may clear the residues that stop a reactant by itself. A window is where growth is self-limited, the metal's share of the deposit is within 9 at.% of the film's, the precursor doesn't go on depositing with its residues, and no foreign solid is named. One is named only if it's favoured at the end of every dose (in unlimited growth, of the precursor's), among the elements and the incomplete set of compounds, nearly all binary, that were calculated. The face also has to hold over one atom a nm² of each of its foreign elements, even if only in whole ligands, so a solid may be favoured within a window too. Of several, the one that gains most for each of its atoms is named, though another may be more stable. All four functionals put every checked deposition from a halide, a carbonyl or RuO4 too far uphill, by about half of its enthalpy's mean size, so a lack of growth, or etching, may be false even where they agree.", "doubt": "The precursor's carbon has no sink in the model's main runs, so any that stays shuts the face, and limits the growth by assumption. A lack of deposition by the precursor alone, or a window's upper end, is therefore no sign that it's stable. In the other limit, if its carbon can also become graphite with no barrier, which may be too easy, the precursor alone first goes on depositing at 500 °C in rev-vdW-DF2. Only bare C atoms and chains become graphite, so any other fragments can jam the face, and delay that by over 100 K.", "rev-vdW-DF2": {"outcomes": {"50 °C": "no growth of TiSi2, with solid SiC favoured", "75 to 175 °C": "no growth of TiSi2, with solid C favoured", "200 to 275 °C": "no growth of TiSi2, with solid SiC favoured", "300 to 375 °C": "no growth of TiSi2, with solid C favoured", "400 to 650 °C": "no growth of TiSi2, with solid SiC favoured"}, "°C": [100, 150, 200, 250, 300, 350, 400], "Ti in a cycle": [0, 0, 0, 0, 0, 0, 0], "Si in a cycle": [0, 0, 0, 0, 0, 0, 0], "Ti from the precursor alone, with no sink for its carbon": [0, 0, 0, 0, 0, 0, 0], "Ti from the precursor alone, if its residues can form solids, and its carbon graphite, with no barrier": [0, 0, 0, 0, 0, 0, 0], "C left in broken ligands by its first dose": [8.0, 7.7, 7.4, 7.1, 6.7, 5.4, 5.5], "at_400_°C_where_the_cycles_give_no_growth": {"left_on_each_nm2": {"Si*": 15, "CHCC*": 4.3, "Ti(cyclo[CCHCHCHCH])*": 0.42, "C2*": 0.28}, "most_limiting_step": "None was confirmed. Making Ti(cyclo[CCHCHCHCH])* → Ti* + cyclo[CCHCHCHCH]* ten times faster both ways raises the growth a few cycles later from 0.0019 to 0.014, the most of 13 tried that pile up no residue, but that gain fades. Over the last 20 of 200 more cycles the mean growth is 3.8e-06 with that haste, and 0.00081 without. No other step was followed so long."}}, "r²SCAN+rVV10": {"outcomes": {"50 to 650 °C": "no growth of TiSi2, with solid SiC favoured"}, "°C": [100, 150, 200, 250, 300, 350, 400], "Ti in a cycle": [0, 0, 0, 0, 0, 0, 0], "Si in a cycle": [0, 0, 0, 0, 0, 0, 0], "Ti from the precursor alone, with no sink for its carbon": [0, 0, 0, 0, 0, 0, 0], "Ti from the precursor alone, if its residues can form solids, and its carbon graphite, with no barrier": [0, 0, 0, 0, 0, 0, 0], "C left in broken ligands by its first dose": [8.5, 8.1, 7.7, 7.4, 6.9, 5.8, 5.3], "at_400_°C_where_the_cycles_give_no_growth": {"left_on_each_nm2": {"Si*": 13, "CHCC*": 3.0, "CCHCHC*": 1.4, "SiCH3*": 0.75}, "most_limiting_step": "None was confirmed. Making Ti(cyclo[CCHCHCHCH])* → Ti* + cyclo[CCHCHCHCH]* ten times faster both ways raises the growth a few cycles later from 0.00065 to 0.006, the most of 16 tried that pile up no residue, but that gain fades. Over the last 20 of 200 more cycles the mean growth is 0.00095 with that haste, and 0.00054 without. No other step was followed so long."}}, "optB88-vdW": {"outcomes": {"50 to 100 °C": "no growth of TiSi2, with solid SiC favoured", "125 to 225 °C": "no growth of TiSi2, with solid C favoured", "250 to 325 °C": "no growth of TiSi2, with solid SiC favoured", "350 to 375 °C": "no growth of TiSi2, with solid C favoured", "400 to 650 °C": "no growth of TiSi2, with solid SiC favoured"}, "°C": [100, 150, 200, 250, 300, 350, 400], "Ti in a cycle": [0, 0, 0, 0, 0, 0, 0], "Si in a cycle": [0, 0, 0, 0, 0, 0, 0], "Ti from the precursor alone, with no sink for its carbon": [0, 0, 0, 0, 0, 0, 0], "Ti from the precursor alone, if its residues can form solids, and its carbon graphite, with no barrier": [0, 0, 0, 0, 0, 0, 0.0095], "C left in broken ligands by its first dose": [8.3, 8.1, 7.8, 7.2, 6.2, 4.9, 4.7], "at_400_°C_where_the_cycles_give_no_growth": {"left_on_each_nm2": {"Si*": 15, "CHCC*": 4.7, "C2*": 0.22, "Ti(cyclo[CCHCHCHCH])*": 0.17}, "most_limiting_step": "None was confirmed. Making Ti(cyclo[CCHCHCHCH])* → Ti* + cyclo[CCHCHCHCH]* ten times faster both ways raises the growth a few cycles later from 0.0022 to 0.0083, the most of 12 tried that pile up no residue, but that gain fades. Over the last 20 of 200 more cycles the mean growth is 3.1e-09 with that haste, and 0.00016 without. No other step was followed so long."}}, "RPBE": {"outcomes": {"50 to 325 °C": "no growth of TiSi2", "350 to 375 °C": "no growth of TiSi2, with solid TiC favoured", "400 °C": "no growth of TiSi2, with solid SiC favoured", "425 to 600 °C": "no growth of TiSi2, with solid C favoured", "625 to 650 °C": "no growth of TiSi2, with solid SiC favoured"}, "°C": [100, 150, 200, 250, 300, 350, 400], "Ti in a cycle": [0, 0, 0, 0, 0, 0, 0], "Si in a cycle": [0, 0, 0, 0, 0.0052, 0.014, 0.022], "Ti from the precursor alone, with no sink for its carbon": [0, 0, 0, 0, 0, 0, 0], "Ti from the precursor alone, if its residues can form solids, and its carbon graphite, with no barrier": [0, 0, 0, 0, 0, 0, 0], "still_changing_in_the_last_cycle": "400 to 425 and 550 °C", "C left in broken ligands by its first dose": [0, 0, 0, 0, 0, 0, 0], "at_400_°C_where_the_cycles_give_no_growth": {"left_on_each_nm2": {"Si*": 3.8, "C*": 3.2}, "most_limiting_step": "The face is still slowly filling with C, of which the doses remove less than they bring."}}, "rev-vdW-DF2, if every adsorbate crowds every other": {"50 °C": "no growth of TiSi2, with solid SiC favoured", "75 to 275 °C": "no growth of TiSi2, with solid C favoured", "300 to 400 °C": "no growth of TiSi2, with solid SiC favoured", "425 to 650 °C": "no growth of TiSi2"}}, "one_simulated_cycle": {"about": "Cycle 100 of rev-vdW-DF2's simulation at 400 °C, on each nm². Only the largest amounts are given.", "doses": [{"dose": "Ti(CH3)2Cp2", "gases_given_off_less_taken_up": {}, "left_after_its_purge": {"Si*": 15, "CHCC*": 4.3, "Ti(cyclo[CCHCHCHCH])*": 0.43, "C2*": 0.29, "CCHCHC*": 0.095, "CHCCCHC*": 0.075}, "change_in_solids": {}}, {"dose": "SiH3CH3", "gases_given_off_less_taken_up": {"H2(g)": 0.0083}, "left_after_its_purge": {"Si*": 15, "CHCC*": 4.3, "Ti(cyclo[CCHCHCHCH])*": 0.42, "C2*": 0.28, "CCHCHC*": 0.097, "CHCCCHC*": 0.076}, "change_in_solids": {}}]}, "simulated_window_up_to_400_°C": {"rev-vdW-DF2": "none", "r²SCAN+rVV10": "none", "optB88-vdW": "none", "RPBE": "none", "agreement": "No functional has one.", "rev-vdW-DF2, if every adsorbate crowds every other": "none"}}